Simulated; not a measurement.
{"material": "K₀.₅Na₀.₅TaO₃/LaScO₃ on DyScO₃(001)", "family": "junctions of perovskite oxides", "design": {"substrate": "DyScO3", "face": "001", "first": "K0.5Na0.5TaO3", "second": "LaScO3"}, "junction": "K₀.₅Na₀.₅TaO₃/LaScO₃ on DyScO₃(001)", "structure": "perovskite", "substrate": "DyScO₃", "face": "(001)", "method": {"program": "dft", "version": "0.2.0 for most permittivities and relaxations of superlattices", "settings": "PAW at 520 eV. Each layer is relaxed in r²SCAN as a strained bulk crystal. Its band edges are those of a dielectric-dependent hybrid, which is PBE0 with its share of exact exchange set once to the inverse of the layer's electronic permittivity in r²SCAN. r²SCAN adds the shifts from a finer k-mesh and from spin–orbit coupling. The potentials at the atoms of an r²SCAN superlattice line up the two layers, whose middles are held while the interfaces relax, and the barriers are the mean of its two interfaces'."}, "check_against_measurements": {"summary": "The barrier for holes was compared with five measured junctions (Schafranek et al., 2011; Treske et al., 2015; Baniecki et al., 2017; Kim et al., 2019; Hoffmann et al., 2026), which are too few for a verdict. Two of the five are photoemission values that their authors think 0.3 and 0.4 eV too small, and two more junctions were left out since laboratories disagree. Its mean error was 0.58 eV in a value, more than the measured values' mean size of 0.34 eV, and 0.43 eV in a change between two junctions, which beats predicting no change (0.73 eV) only through one of the five. Two barriers calculated as 1.1 eV were measured as 0.16 and 0.30 eV, and one calculated as −0.54 eV as 0.15 eV. HSE06, which hadn't been chosen beforehand, did better on the same five, with 0.37 eV in a value and 0.16 eV in a change. The barrier for electrons did worse than predicting no change, with a mean error of 1.2 eV on six junctions, whose values were derived from valence offsets and gaps, or from tunnelling fits that their authors call underestimates (Kim et al., 2017 and 2019; Cho et al., 2021). Alloys and the gaps are unchecked.", "properties": {"barrier for holes": {"bar": "missed, with too few cases, an error in a change of 0.43 eV, against a bar of 0.35 and 0.73 for predicting no change, and an error in a value of 0.58 eV, against a bar of 0.17", "least_change_taken_as_resolved": "0.75 eV"}}, "failed": {"barrier for electrons": "an error in a change of 0.83 eV, against a bar of 0.13 and 0.27 for predicting no change"}}, "warnings": "An alloy is one small ordered cell, the interfaces are undoped, and the atoms don't vibrate. Whether a layer could be grown, or would relax its strain, separate or take another structure, is untested. Each bulk layer keeps a centre of inversion, so a ferroelectric is calculated unpolarised. The superlattice's free planes can polarise. In five junctions with a titanate, barring their moves in the plane changed the r²SCAN line-up by up to 0.05 eV. Relaxed in the DFT code's r²SCAN, eleven alloys' lattice constants lay from 0.1% below to 0.8% above the interpolated ones, so an alloy's strains can be out by that much. Two B cations in equal amounts are in rock-salt order, whose gap may be far from a random alloy's. The layers share an AO plane at one interface and a BO₂ plane at the other, and the barriers are the mean of the two. Those planes leave no charge even where the cations' valences differ, so any electron gas is left out.", "definitions": "The barrier for electrons is the second layer's conduction edge less the first's, and that for holes is the first's valence edge less the second's. Of the four methods, the last is the result, and the only one that the check against measurements speaks of. The substrate only sets the lattice in the plane. Strain is positive under tension, against a lattice that in an alloy is interpolated linearly between calculated ones.", "barriers_from_the_first_layer_into_the_second_eV": {"r²SCAN": {"electrons": 2.017, "holes": -0.255}, "HSE06": {"electrons": 2.366, "holes": -0.235}, "dielectric-dependent hybrid": {"electrons": 2.332, "holes": -0.209}, "that hybrid with spin–orbit coupling": {"electrons": 2.481, "holes": -0.216}}, "calculated_alignment": "staggered (type II)", "layers": [{"material": "K₀.₅Na₀.₅TaO₃", "is_an_ordered_model_of_an_alloy": true, "strains_along_the_cell_vectors_in_the_plane_percent": [0.0, 0.0], "principal_strains_in_the_plane_percent": [0.0, 0.0], "strain_along_the_growth_percent": 1.03, "mean_bonds_A": {"Ta–O": 1.976}, "mean_B_O_B_angles_degrees": {"in the plane": 176.8, "across the plane": 177.8}, "electronic_permittivity_r2scan": 4.76, "share_of_exact_exchange": 0.21, "orbitals_of_the_edges_r2scan": {"valence": {"O 2p": 1.0}, "conduction": {"Ta 5d": 0.999}}, "gap_eV": {"r²SCAN": 2.736, "HSE06": 3.693, "dielectric-dependent hybrid": 4.089, "that hybrid with spin–orbit coupling": 3.946}, "structure_before_relaxing_A": {"symbols": ["O", "O", "O", "O", "O", "O", "O", "O", "O", "O", "O", "O", "Ta", "Ta", "Ta", "Ta", "K", "Na", "K", "Na"], "cell": [[5.567, 0.0, 0.0], [0.0, 5.567, 0.0], [0.0, 0.0, 7.873]], "positions": [[1.252575, 1.530925, -0.196823], [4.036075, 1.252575, 0.196823], [1.530925, 4.314425, -0.196823], [4.314425, 4.036075, 0.196823], [0.278353, 0.0, 1.96825], [2.505147, 2.7835, 1.96825], [1.252575, 1.530925, 4.133323], [4.036075, 1.252575, 3.739677], [1.530925, 4.314425, 4.133323], [4.314425, 4.036075, 3.739677], [-0.278353, 0.0, 5.90475], [3.061853, 2.7835, 5.90475], [0.0, 0.0, 0.0], [2.7835, 2.7835, 0.0], [0.0, 0.0, 3.9365], [2.7835, 2.7835, 3.9365], [2.7835, 0.0, 1.96825], [0.0, 2.7835, 1.96825], [2.7835, 0.0, 5.90475], [0.0, 2.7835, 5.90475]]}, "structure_after_relaxing_A": {"symbols": ["O", "O", "O", "O", "O", "O", "O", "O", "O", "O", "O", "O", "Ta", "Ta", "Ta", "Ta", "K", "Na", "K", "Na"], "cell": [[5.567, 0.0, 0.0], [0.0, 5.567, 0.0], [0.0, 0.0, 7.953786]], "positions": [[1.34385, 1.43965, 7.916644], [4.151273, 1.36775, -0.00194], [1.415727, 4.19925, 7.955727], [4.22315, 4.12735, 0.037143], [0.020175, 0.032599, 1.988447], [2.753797, 2.760869, 1.988447], [1.34385, 1.43965, 4.014036], [4.151273, 1.36775, 3.978834], [1.415727, 4.19925, 3.974953], [4.22315, 4.12735, 3.93975], [5.546825, -0.032599, 5.96534], [2.813203, 2.806131, 5.96534], [-0.0, 0.0, 0.0], [2.7835, 2.7835, 0.0], [-0.0, 0.0, 3.976893], [2.7835, 2.7835, 3.976893], [2.786238, -0.002711, 1.988447], [0.003369, 2.779999, 1.988447], [2.780762, 0.002711, 5.96534], [-0.003369, 2.787001, 5.96534]]}}, {"material": "LaScO₃", "is_an_ordered_model_of_an_alloy": false, "strains_along_the_cell_vectors_in_the_plane_percent": [-2.9, -2.9], "principal_strains_in_the_plane_percent": [-2.9, -2.9], "strain_along_the_growth_percent": 2.51, "mean_bonds_A": {"Sc–O": 2.08}, "mean_B_O_B_angles_degrees": {"in the plane": 147.7, "across the plane": 151.8}, "electronic_permittivity_r2scan": 4.66, "share_of_exact_exchange": 0.215, "orbitals_of_the_edges_r2scan": {"valence": {"O 2p": 0.958, "Sc 3p": 0.005, "La 5p": 0.011, "La 5d": 0.019, "La 4f": 0.006}, "conduction": {"O 2p": 0.029, "Sc 3d": 0.633, "La 5d": 0.12, "La 4f": 0.216}}, "gap_eV": {"r²SCAN": 4.498, "HSE06": 5.824, "dielectric-dependent hybrid": 6.212, "that hybrid with spin–orbit coupling": 6.212}, "structure_before_relaxing_A": {"symbols": ["O", "O", "O", "O", "O", "O", "O", "O", "O", "O", "O", "O", "Sc", "Sc", "Sc", "Sc", "La", "La", "La", "La"], "cell": [[5.567, 0.0, 0.0], [0.0, 5.567, 0.0], [0.0, 0.0, 8.25119]], "positions": [[1.252575, 1.530925, -0.206297], [4.036075, 1.252575, 0.206297], [1.530925, 4.314425, -0.206297], [4.314425, 4.036075, 0.206297], [0.278326, 0.0, 2.062798], [2.505174, 2.7835, 2.062798], [1.252575, 1.530925, 4.331892], [4.036075, 1.252575, 3.919298], [1.530925, 4.314425, 4.331892], [4.314425, 4.036075, 3.919298], [-0.278326, 0.0, 6.188393], [3.061826, 2.7835, 6.188393], [0.0, 0.0, 0.0], [2.7835, 2.7835, 0.0], [0.0, 0.0, 4.125595], [2.7835, 2.7835, 4.125595], [2.7835, 0.0, 2.062798], [0.0, 2.7835, 2.062798], [2.7835, 0.0, 6.188393], [0.0, 2.7835, 6.188393]]}, "structure_after_relaxing_A": {"symbols": ["O", "O", "O", "O", "O", "O", "O", "O", "O", "O", "O", "O", "Sc", "Sc", "Sc", "Sc", "La", "La", "La", "La"], "cell": [[5.567, 0.0, 0.0], [0.0, 5.567, 0.0], [0.0, 0.0, 8.310597]], "positions": [[1.124443, 1.661438, 7.885599], [3.907943, 1.122062, 0.424998], [1.659057, 4.444938, 7.885599], [4.442557, 3.905562, 0.424998], [0.506099, 0.13057, 2.077649], [2.277401, 2.91407, 2.077649], [1.124443, 1.661438, 4.580296], [3.907943, 1.122062, 3.730301], [1.659057, 4.444938, 4.580296], [4.442557, 3.905562, 3.730301], [5.060901, -0.13057, 6.232948], [3.289599, 2.65293, 6.232948], [0.0, -0.0, 0.0], [2.7835, 2.7835, 0.0], [-0.0, -0.0, 4.155298], [2.7835, 2.7835, 4.155298], [2.846686, -0.208468, 2.077649], [-0.063186, 2.575032, 2.077649], [2.720314, 0.208468, 6.232948], [0.063186, 2.991968, 6.232948]]}}], "superlattice": {"thicknesses_A": {"K₀.₅Na₀.₅TaO₃": 21.9, "LaScO₃": 27.0}, "atoms_held": [1, 3, 6, 8, 11, 14, 17, 20, 23, 26, 29, 31, 34, 36, 39, 42, 45, 48, 51, 53, 56, 59, 63, 66, 70, 73, 76, 79, 82, 85, 89, 92, 95, 98, 102, 105, 108, 111, 115, 118], "structure_before_relaxing_A": {"symbols": ["O", "O", "O", "O", "O", "O", "O", "O", "O", "O", "O", "O", "O", "O", "O", "O", "O", "O", "O", "O", "O", "O", "O", "O", "O", "O", "O", "O", "O", "O", "O", "O", "O", "Ta", "Ta", "Ta", "Ta", "Ta", "Ta", "Ta", "Ta", "Ta", "Ta", "Ta", "K", "K", "K", "Na", "Na", "Na", "K", "K", "Na", "Na", "Na", "O", "O", "O", "O", "O", "O", "O", "O", "O", "O", "O", "O", "O", "O", "O", "O", "O", "O", "O", "O", "O", "O", "O", "O", "O", "O", "O", "O", "O", "O", "O", "O", "O", "O", "O", "O", "O", "O", "O", "Sc", "Sc", "Sc", "Sc", "Sc", "Sc", "Sc", "Sc", "Sc", "Sc", "Sc", "Sc", "Sc", "La", "La", "La", "La", "La", "La", "La", "La", "La", "La", "La", "La", "La"], "cell": [[5.567, 0.0, 0.0], [0.0, 5.567, 0.0], [0.0, 0.0, 48.882352]], "positions": [[1.34385, 1.43965, 48.845209], [1.34385, 1.43965, 7.916644], [1.34385, 1.43965, 15.87043], [4.151273, 1.36775, 7.951846], [4.151273, 1.36775, 15.905632], [1.415727, 4.19925, 0.001941], [1.415727, 4.19925, 7.955727], [1.415727, 4.19925, 15.909513], [4.22315, 4.12735, 7.990929], [4.22315, 4.12735, 15.944715], [0.020175, 0.032599, 1.988447], [0.020175, 0.032599, 9.942233], [0.020175, 0.032599, 17.896019], [2.753797, 2.760869, 1.988447], [2.753797, 2.760869, 9.942233], [2.753797, 2.760869, 17.896019], [1.34385, 1.43965, 4.014036], [1.34385, 1.43965, 11.967822], [1.34385, 1.43965, 19.921608], [4.151273, 1.36775, 3.978834], [4.151273, 1.36775, 11.93262], [4.151273, 1.36775, 19.886406], [1.415727, 4.19925, 3.974953], [1.415727, 4.19925, 11.928739], [1.415727, 4.19925, 19.882525], [4.22315, 4.12735, 3.93975], [4.22315, 4.12735, 11.893536], [4.22315, 4.12735, 19.847322], [5.546825, 5.534401, 5.96534], [5.546825, 5.534401, 13.919126], [2.813203, 2.806131, 5.96534], [2.813203, 2.806131, 13.919126], [2.813203, 2.806131, 21.872912], [0.0, 0.0, -0.0], [0.0, 0.0, 7.953786], [0.0, 0.0, 15.907572], [2.7835, 2.7835, 7.953786], [2.7835, 2.7835, 15.907572], [0.0, 0.0, 3.976893], [0.0, 0.0, 11.930679], [0.0, 0.0, 19.884465], [2.7835, 2.7835, 3.976893], [2.7835, 2.7835, 11.930679], [2.7835, 2.7835, 19.884465], [2.786238, 5.564289, 1.988447], [2.786238, 5.564289, 9.942233], [2.786238, 5.564289, 17.896019], [0.003369, 2.779999, 1.988447], [0.003369, 2.779999, 9.942233], [0.003369, 2.779999, 17.896019], [2.780762, 0.002711, 5.96534], [2.780762, 0.002711, 13.919126], [5.563631, 2.787001, 5.96534], [5.563631, 2.787001, 13.919126], [5.563631, 2.787001, 21.872912], [1.124443, 1.661438, 23.525563], [1.124443, 1.661438, 31.83616], [1.124443, 1.661438, 40.146757], [3.907943, 1.122062, 24.375559], [3.907943, 1.122062, 32.686156], [3.907943, 1.122062, 40.996753], [3.907943, 1.122062, 0.424998], [1.659057, 4.444938, 23.525563], [1.659057, 4.444938, 31.83616], [1.659057, 4.444938, 40.146757], [4.442557, 3.905562, 24.375559], [4.442557, 3.905562, 32.686156], [4.442557, 3.905562, 40.996753], [4.442557, 3.905562, 0.424998], [0.506099, 0.13057, 26.02821], [0.506099, 0.13057, 34.338807], [0.506099, 0.13057, 42.649404], [2.277401, 2.91407, 26.02821], [2.277401, 2.91407, 34.338807], [2.277401, 2.91407, 42.649404], [1.124443, 1.661438, 28.530857], [1.124443, 1.661438, 36.841454], [1.124443, 1.661438, 45.152051], [3.907943, 1.122062, 27.680862], [3.907943, 1.122062, 35.991459], [3.907943, 1.122062, 44.302056], [1.659057, 4.444938, 28.530857], [1.659057, 4.444938, 36.841454], [1.659057, 4.444938, 45.152051], [4.442557, 3.905562, 27.680862], [4.442557, 3.905562, 35.991459], [4.442557, 3.905562, 44.302056], [5.060901, 5.43643, 21.872912], [5.060901, 5.43643, 30.183509], [5.060901, 5.43643, 38.494106], [5.060901, 5.43643, 46.804703], [3.289599, 2.65293, 30.183509], [3.289599, 2.65293, 38.494106], [3.289599, 2.65293, 46.804703], [0.0, 0.0, 23.950561], [0.0, 0.0, 32.261158], [0.0, 0.0, 40.571755], [2.7835, 2.7835, 23.950561], [2.7835, 2.7835, 32.261158], [2.7835, 2.7835, 40.571755], [2.7835, 2.7835, 0.0], [0.0, 0.0, 28.105859], [0.0, 0.0, 36.416456], [0.0, 0.0, 44.727053], [2.7835, 2.7835, 28.105859], [2.7835, 2.7835, 36.416456], [2.7835, 2.7835, 44.727053], [2.846686, 5.358532, 26.02821], [2.846686, 5.358532, 34.338807], [2.846686, 5.358532, 42.649404], [5.503814, 2.575032, 26.02821], [5.503814, 2.575032, 34.338807], [5.503814, 2.575032, 42.649404], [2.720314, 0.208468, 21.872912], [2.720314, 0.208468, 30.183509], [2.720314, 0.208468, 38.494106], [2.720314, 0.208468, 46.804703], [0.063186, 2.991968, 30.183509], [0.063186, 2.991968, 38.494106], [0.063186, 2.991968, 46.804703]]}, "structure_after_relaxing_A": {"symbols": ["O", "O", "O", "O", "O", "O", "O", "O", "O", "O", "O", "O", "O", "O", "O", "O", "O", "O", "O", "O", "O", "O", "O", "O", "O", "O", "O", "O", "O", "O", "O", "O", "O", "Ta", "Ta", "Ta", "Ta", "Ta", "Ta", "Ta", "Ta", "Ta", "Ta", "Ta", "K", "K", "K", "Na", "Na", "Na", "K", "K", "Na", "Na", "Na", "O", "O", "O", "O", "O", "O", "O", "O", "O", "O", "O", "O", "O", "O", "O", "O", "O", "O", "O", "O", "O", "O", "O", "O", "O", "O", "O", "O", "O", "O", "O", "O", "O", "O", "O", "O", "O", "O", "O", "Sc", "Sc", "Sc", "Sc", "Sc", "Sc", "Sc", "Sc", "Sc", "Sc", "Sc", "Sc", "Sc", "La", "La", "La", "La", "La", "La", "La", "La", "La", "La", "La", "La", "La"], "cell": [[5.567, 0.0, 0.0], [0.0, 5.567, 0.0], [0.0, 0.0, 48.882352]], "positions": [[1.218876, 1.482364, 48.418931], [1.34385, 1.43965, 7.916644], [1.327383, 1.450185, 15.802703], [4.151273, 1.36775, 7.951846], [4.142369, 1.372579, 15.941696], [1.564347, 4.384336, -0.452173], [1.415727, 4.19925, 7.955727], [1.408823, 4.205366, 15.885218], [4.22315, 4.12735, 7.990929], [4.217992, 4.126388, 16.003829], [0.171444, 0.122995, 1.958922], [0.020175, 0.032599, 9.942233], [0.126241, 0.100241, 17.895824], [2.542045, 2.74881, 2.043433], [2.753797, 2.760869, 9.942233], [2.583841, 2.729362, 17.897721], [1.287879, 1.487226, 4.127963], [1.34385, 1.43965, 11.967822], [1.299922, 1.480316, 20.154676], [4.118279, 1.345812, 3.922606], [4.151273, 1.36775, 11.93262], [4.009054, 1.176191, 19.817971], [1.436447, 4.258567, 4.028221], [1.415727, 4.19925, 11.928739], [1.621985, 4.348497, 20.077405], [4.253878, 4.115143, 3.852504], [4.22315, 4.12735, 11.893536], [4.415812, 3.945771, 19.581355], [5.500206, 5.518483, 5.966986], [5.546825, 5.534401, 13.919126], [2.853703, 2.821012, 5.978517], [2.813203, 2.806131, 13.919126], [3.168971, 2.797376, 21.795099], [-0.018942, -0.008509, 0.040843], [0.0, 0.0, 7.953786], [0.004719, 0.00076, 15.907579], [2.7835, 2.7835, 7.953786], [2.769516, 2.777167, 15.909578], [0.014883, 0.011891, 4.012729], [0.0, 0.0, 11.930679], [-0.01133, 0.019171, 19.898891], [2.774953, 2.786307, 3.941936], [2.7835, 2.7835, 11.930679], [2.857539, 2.840546, 19.892909], [2.812773, 5.533424, 1.989217], [2.786238, 5.564289, 9.942233], [2.789652, 5.550325, 17.855617], [0.020702, 2.767227, 2.128066], [0.003369, 2.779999, 9.942233], [0.045173, 2.756527, 17.774742], [2.781844, 0.011606, 5.974163], [2.780762, 0.002711, 13.919126], [5.55277, 2.803741, 5.987863], [5.563631, 2.787001, 13.919126], [5.587216, 2.925034, 22.012052], [1.193382, 1.601767, 23.486533], [1.124443, 1.661438, 31.83616], [1.123245, 1.660458, 40.147745], [3.905951, 1.096936, 24.219848], [3.907943, 1.122062, 32.686156], [3.908038, 1.115673, 40.99748], [4.014676, 1.107835, -0.045113], [1.759063, 4.514297, 23.686079], [1.659057, 4.444938, 31.83616], [1.662991, 4.444526, 40.152578], [4.423521, 3.929867, 24.424097], [4.442557, 3.905562, 32.686156], [4.447105, 3.899646, 40.99741], [4.543544, 3.904734, 0.155082], [0.49085, 0.148126, 26.017086], [0.506099, 0.13057, 34.338807], [0.498298, 0.126372, 42.641646], [2.290734, 2.872598, 26.019331], [2.277401, 2.91407, 34.338807], [2.288377, 2.89717, 42.636855], [1.136192, 1.654635, 28.541179], [1.124443, 1.661438, 36.841454], [1.111484, 1.655557, 45.129833], [3.915815, 1.123421, 27.669905], [3.907943, 1.122062, 35.991459], [3.890613, 1.079918, 44.353478], [1.664628, 4.443138, 28.509483], [1.659057, 4.444938, 36.841454], [1.69097, 4.458675, 45.071529], [4.449936, 3.903469, 27.667358], [4.442557, 3.905562, 35.991459], [4.467395, 3.871017, 44.318927], [5.222056, 5.364819, 21.795335], [5.062307, 5.43359, 30.179507], [5.060901, 5.43643, 38.494106], [5.163302, 5.40829, 46.808801], [3.293189, 2.653452, 30.181673], [3.289599, 2.65293, 38.494106], [3.225181, 2.715995, 46.765454], [0.040522, -0.025272, 23.95218], [0.0, 0.0, 32.261158], [-0.001523, -0.003039, 40.563412], [2.758798, 2.786935, 23.954056], [2.7835, 2.7835, 32.261158], [2.787727, 2.778763, 40.565398], [2.819387, 2.798472, 0.012053], [0.002701, 0.003334, 28.095585], [0.0, 0.0, 36.416456], [0.020563, -0.024445, 44.702597], [2.791449, 2.779652, 28.097458], [2.7835, 2.7835, 36.416456], [2.77475, 2.773678, 44.714439], [2.857658, 5.358777, 25.996172], [2.846686, 5.358532, 34.338807], [2.845692, 5.347518, 42.649376], [5.509046, 2.58518, 26.002959], [5.503814, 2.575032, 34.338807], [5.512727, 2.566958, 42.642812], [2.735634, 0.206584, 22.060626], [2.719207, 0.206481, 30.17248], [2.720314, 0.208468, 38.494106], [2.751617, 0.183802, 46.753657], [0.06609, 2.991297, 30.175686], [0.063186, 2.991968, 38.494106], [0.023025, 2.930304, 46.808121]]}}, "run_times": ["r²SCAN relaxation of a strained layer in the DFT code, 4 runs (20 atoms): 34 to 106 s each on 16 vCPUs (AMD EPYC, Intel Xeon).", "r²SCAN bands and permittivity of a strained layer in the DFT code, 2 runs (20 atoms): 63 to 102 s each on 16 vCPUs (AMD EPYC, Intel Xeon).", "r²SCAN, HSE06, dielectric-dependent hybrid and spin–orbit levels of a strained layer in the DFT code, 2 runs (20 atoms): 129 to 160 s each on 16 vCPUs (AMD EPYC, Intel Xeon).", "r²SCAN relaxation of the superlattice (120 atoms): 271 s on 16 vCPUs (AMD EPYC)."]}